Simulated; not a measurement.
{"formula": "TlTaOBr4", "space_group": "C2", "property": "electric field gradients and quadrupole couplings", "method": {"name": "r²SCAN+rVV10", "program": "dft", "known_error": "In our tests on 74 crystals, 83 quadrupole couplings of various elements lay typically 10% from the measured ones, and within 25% four times in five, though small ones can be far off."}, "notes": ["The gradients are for atoms at rest. Vzz is the tensor's principal value of largest size. A coupling is the size of eQVzz/h, for the isotope's tabulated quadrupole moment Q (Stone, IAEA, INDC(NDS)-0833, 2021). A site's number counts its element's sites in the structure's order.", "Spin–orbit coupling is left out, which can move the gradients at and beside Tl and Ta. In our tests it moved some heavy elements' by next to nothing, and Bi's in Bi₂Se₃ by over half.", "We haven't compared a gradient at Tl with measurement, so the known error doesn't cover it.", "The remaining notes are on the crystal's structure and ground state.", "The gap of a halide in r²SCAN+rVV10 is typically 25 to 35% too narrow, by our tests."], "values": {"sites": {"Tl": {"Vzz_1e21_V_per_m2": -2.98, "asymmetry": 0.21}, "Ta": {"Vzz_1e21_V_per_m2": -61.7, "asymmetry": 0.06, "isotope": "181Ta", "quadrupole_coupling_size_MHz": 4733, "highest_NQR_line_MHz": 1014}, "O": {"Vzz_1e21_V_per_m2": -1.03, "asymmetry": 0.3, "isotope": "17O", "quadrupole_coupling_size_MHz": 0.637, "highest_NQR_line_MHz": 0.188}, "Br1": {"Vzz_1e21_V_per_m2": 17.2, "asymmetry": 0.61, "Vzz_axis": "towards a neighbouring Ta", "isotope": "79Br", "quadrupole_coupling_size_MHz": 128, "highest_NQR_line_MHz": 68.1}, "Br2": {"Vzz_1e21_V_per_m2": 18.3, "asymmetry": 0.54, "Vzz_axis": "towards a neighbouring Ta", "isotope": "79Br", "quadrupole_coupling_size_MHz": 137, "highest_NQR_line_MHz": 71.6}}}, "structure": {"cell": {"a": 13.166, "b": 3.88, "c": 7.711, "beta": 107.64}, "sites": [["Tl", "2a", 0, 0, 0], ["Ta", "2b", 0, 0.4738, 0.5], ["O", "2b", 0, 0.9977, 0.5], ["Br", "4c", 0.1413, 0.5045, 0.3373], ["Br", "4c", 0.146, 0.504, 0.8059]], "relaxed_in": "r²SCAN+rVV10", "starting_structure": "a calculated one from the Open Quantum Materials Database"}, "ground_state": {"method": "r²SCAN+rVV10", "program": "dft", "energy_above_hull_meV_per_atom": 0, "magnetic_order": "none"}, "notes_on_the_results": {"notes": ["By Löwdin's projections, Br1's p orbital along the axis of Vzz holds 1.67 electrons, and the two across it 1.80 each on average; Br2's p orbital along the axis of Vzz holds 1.67 electrons, and the two across it 1.81 each on average. These counts move charge from anions to cations, so they compare only between sites with like neighbours, and to about 0.03 electron. In our tests an imbalance of under 0.2 electron followed the gradient poorly."]}, "run_times": {"this_property": ["r²SCAN+rVV10 single point with electric field gradients (7 atoms, 225 k-points): 27 s on 4 vCPUs (Intel Xeon).", "r²SCAN+rVV10 single point (7 atoms, 225 k-points): 30 s on 4 vCPUs (Intel Xeon).", "Together these used 3.8 vCPU-minutes."]}}